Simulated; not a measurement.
{"formula": "Li3Pd4As", "space_group": "I4/mmm", "property": "band gap", "method": {"name": "HSE06, without phonons or spin–orbit coupling", "program": "dft", "known_error": "In our tests HSE06 closed several narrow gaps, of up to 0.3 eV, and an optical one of 0.75 eV. A zero can also be false where the real crystal has a lower symmetry."}, "structure": {"cell": {"a": 4.306, "c": 11.539}, "sites": [["Li", "2a", 0, 0, 0], ["Li", "4e", 0, 0, 0.248], ["Pd", "8g", 0, 0.5, 0.1247], ["As", "2b", 0, 0, 0.5]], "relaxed_in": "r²SCAN", "starting_structure": "a calculated one from the Alexandria database"}, "values": {"band_gap_eV": 0.0}, "ground_state": {"method": "r²SCAN", "program": "dft", "energy_above_hull_meV_per_atom": 38, "band_gap_eV": 0.0, "magnetic_order": "none"}, "run_times": {"this_property": ["HSE06 single point with band energies (8 atoms, 147 k-points, bands at 9 k-points): 23 s on 16 vCPUs (Intel Xeon)."]}}